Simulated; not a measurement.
{"material": "amorphous As₂₇In₁₅S₅₈", "nominal_atomic_percent": {"As": 27.0, "In": 15.0, "S": 58.0}, "how_its_cells_were_made": "A learned potential (a NEP) cooled 6 melts of about 100 atoms (starting temperature 1200 K) at 0.7 K/ps, under 0.3 GPa, and another, PET-MAD, annealed them. VASP, in r²SCAN+rVV10 without spin, then relaxed each glass's atoms and volume at 0 K. The melts were cooled under a load, which was chosen to bring six trial glasses near their measured densities. So fast a quench leaves more disorder than a real glass has, and the composition may really crystallise or unmix.", "cell": "Number 6 of 6. One cell's values scatter about the glass's.", "atoms_in_the_cell": {"As": 27, "In": 15, "S": 58}, "structure": {"method": "A learned potential's quench, last relaxed in r²SCAN+rVV10 by our DFT code.", "cubic_cell_side_angstrom": 13.596, "positions_angstrom": {"As": [[5.54, 2.05, 0.0], [0.75, 10.15, 11.37], [7.05, 6.67, 6.37], [9.17, 5.83, 10.12], [5.22, 9.53, 10.87], [8.12, 8.98, 8.95], [8.67, 3.56, 6.32], [7.66, 1.89, 2.48], [1.22, 3.39, 3.72], [4.98, 6.21, 4.95], [13.29, 10.5, 0.98], [2.3, 7.34, 10.82], [11.92, 5.59, 12.1], [10.84, 10.87, 7.63], [1.87, 9.35, 9.25], [12.28, 6.34, 8.86], [5.64, 9.4, 13.36], [9.76, 5.47, 1.29], [3.16, 3.93, 0.9], [3.96, 11.88, 8.02], [5.29, 4.36, 10.17], [11.47, 11.53, 12.38], [11.61, 1.46, 12.03], [2.67, 11.24, 4.63], [12.74, 5.35, 6.51], [12.64, 12.56, 5.14], [11.54, 2.48, 5.52]], "In": [[3.29, 11.81, 0.79], [7.07, 12.12, 2.28], [3.21, 7.66, 1.95], [12.94, 6.48, 3.13], [5.64, 1.92, 7.47], [4.5, 0.25, 10.87], [2.68, 4.42, 7.66], [6.36, 5.74, 1.8], [1.04, 8.29, 5.78], [8.9, 13.14, 5.88], [1.94, 0.99, 6.97], [0.97, 3.34, 10.52], [0.87, 1.49, 0.1], [8.15, 9.65, 4.96], [9.97, 9.3, 1.21]], "S": [[12.55, 12.44, 7.36], [0.89, 12.16, 1.66], [6.63, 8.84, 7.11], [10.43, 4.22, 13.12], [8.51, 7.18, 4.78], [1.02, 8.34, 3.02], [1.34, 5.76, 5.92], [2.05, 1.86, 2.34], [3.34, 9.32, 13.6], [10.33, 2.5, 7.45], [11.94, 4.28, 10.19], [0.05, 8.77, 8.06], [2.56, 5.06, 2.75], [12.85, 4.04, 2.79], [9.63, 10.31, 12.6], [0.15, 1.02, 11.17], [9.15, 12.26, 8.14], [10.42, 13.27, 11.39], [6.11, 4.53, 3.95], [3.81, 12.81, 5.89], [10.52, 7.21, 11.34], [9.98, 3.73, 4.47], [7.4, 3.34, 0.66], [8.16, 6.79, 0.41], [1.26, 3.99, 13.13], [12.34, 10.58, 10.5], [6.92, 3.24, 9.1], [11.37, 7.14, 1.23], [2.28, 13.12, 8.96], [0.52, 7.97, 12.11], [4.56, 5.75, 8.54], [3.72, 2.66, 6.14], [5.87, 11.61, 0.06], [3.86, 11.29, 10.89], [1.26, 5.76, 9.61], [7.35, 7.2, 10.09], [5.32, 7.75, 3.31], [11.65, 10.73, 2.39], [3.26, 9.42, 5.84], [5.7, 13.3, 8.6], [8.81, 0.19, 1.64], [3.65, 2.71, 10.07], [5.57, 0.96, 2.12], [10.85, 0.45, 4.52], [0.64, 2.94, 7.98], [4.31, 5.97, 0.25], [12.13, 7.27, 5.38], [7.91, 9.72, 2.41], [10.46, 10.56, 5.42], [0.63, 0.52, 4.92], [4.23, 11.16, 3.01], [7.05, 10.58, 10.11], [6.61, 0.91, 12.07], [7.45, 1.68, 5.71], [12.13, 0.91, 0.54], [10.01, 6.33, 8.08], [3.16, 0.41, 13.14], [6.99, 11.93, 4.86]]}}, "density": {"method": "The volume that VASP's r²SCAN+rVV10 gave after the learned potential's quench.", "known_error": "It was about 4% under the measured density in 32 chalcogenide glasses and films.", "g_per_cm3": 3.7}, "thermal_conductivity": {"method": "Calculated by the harmonic theory of Allen and Feldman, in r²SCAN+rVV10 without spin, by our plane-wave PAW DFT code. That relaxed the cell's atoms again at its volume, to 0.003 eV/Å, and found its force constants by perturbation theory, at 300 eV and Γ. They were interpolated to 4×4×4 wavevectors, with the long-ranged forces of the Born charges. A mode's diffusivity sums its couplings to the others by the heat flux, and we gave that sum's delta function a Gaussian's standard deviation of 0.57 meV, which is four spacings of the lower half of the modes. The modes have Bose–Einstein statistics, and the structure is frozen at every temperature. Anharmonicity, the long free paths of sound waves, any electrons' heat and a film's interfaces are left out.", "known_error": "It usually reads low, and it failed its check on changes. For about 35 chalcogenide glasses and films at room temperature, it gave a median of about 0.75 of the measured value, and 0.6 to 1.15 for eight in ten. Most bulk selenides read about 0.7, as did Ge₂Sb₂Te₅, the best-measured film, while one laboratory's films and two Te-rich glasses mostly read high. It followed the changes among bulk Ge–Ga–Se glasses, but among like tellurides it did worse than assuming none. Other temperatures are unchecked, and many such glasses soften or crystallise below 600 K.", "at_300_k_w_per_m_k": 0.207, "along_x_y_and_z_at_300_k_w_per_m_k": [0.201, 0.206, 0.214], "by_temperature_w_per_m_k": {"100 K": 0.167, "150 K": 0.187, "200 K": 0.198, "250 K": 0.204, "300 K": 0.207, "400 K": 0.211, "500 K": 0.213, "600 K": 0.214}}, "dielectric_response": {"method": "Perturbation theory in r²SCAN+rVV10 by our DFT code, on one shifted k-point, with the ions' part from the harmonic modes at Γ. One soft mode can dominate that part in a cell.", "known_error": "These weren't checked against measurements, and defect levels in a quenched cell's gap can inflate them. In 99 chalcogenide cells the electronic constant was a median 6% above that of a method in VASP, and the static one 9%.", "electronic_dielectric_constant": 6.79, "static_dielectric_constant": 14.4, "mean_born_charges_e": {"As": 1.92, "In": 3.21, "S": -1.72}}, "run_times": ["r²SCAN+rVV10 relaxation, perturbation theory with a field and Allen–Feldman sums in our DFT code (100 atoms): 635 s on 16 vCPUs (AMD EPYC)."]}